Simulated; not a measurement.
{"formula": "Mg14ZrAl", "space_group": "P-6m2", "property": "magnetic ground state among collinear orders", "method": {"name": "r²SCAN", "program": "dft", "known_error": "On metals with no moment on V to Ni or in an f shell in our tests, it told rightly whether a magnet has a net moment or is an antiferromagnet in 4 of 7, gave moments to 7 of 18 that have no magnetic order, and made weak magnets' moments several times too large. Its competing phases and elements may have used any of our builds. Put on one zero, their energies agreed within 0.13 meV per atom in nine of ten, but about one magnetic run in fifty ended in another state."}, "notes": ["The moments are spins alone, and a site's is that within a sphere whose radius is about 0.4 of its atom's shortest bond."], "caution": "Some of these results are doubtful; see the notes after them.", "values": {"magnetic_order": "ferromagnetic", "kind_of_order_is_decided_in_this_method": false, "net_moment_μB_per_formula_unit": 0.34, "magnetisation_T": 0.011, "site_moments_μB": {"Zr": 0.2}, "spin_polarisation_at_fermi_level_percent": -3, "list_of_orders": [{"order": "spins opposed in 2/3 of the Zr–Zr pairs at 6.33 Å", "energy_meV_per_magnetic_atom": -0.3}, {"order": "parallel spins", "energy_meV_per_magnetic_atom": 0}, {"order": "no moments", "energy_meV_per_magnetic_atom": 1.6}]}, "structure": {"cell": {"a": 6.331, "c": 10.152}, "sites": [["Mg", "2g", 0, 0, 0.2412], ["Mg", "3j", 0.8286, 0.1714, 0], ["Mg", "3k", 0.8354, 0.1646, 0.5], ["Mg", "6n", 0.495, 0.505, 0.2541], ["Zr", "1c", "1/3", "2/3", 0], ["Al", "1d", "1/3", "2/3", 0.5]], "relaxed_in": "r²SCAN", "starting_structure": "a calculated one from the Alexandria database"}, "ground_state": {"method": "r²SCAN", "program": "dft", "energy_above_hull_meV_per_atom": 89}, "notes_on_the_results": {"notes": ["By their coarse meshes of k-points, the list's energies can be several meV off.", "The polarisation is averaged over about 0.1 eV, and is negative since it favours the minority spin.", "Another structure of this formula, one from the Materials Project in space group Amm2, lies 21 meV per atom below the crystal.", "The magnetic order is undecided, since the lowest states are too close to rank with confidence. One of them has opposed spins and no net moment, and the values are for another. DFT often gives a metal weak moments that the real one lacks, so this one's may not be real.", "This is the lowest state found from six collinear starts. The list's distances and energies, per Zr, are from rougher runs with fewer k-points, on the structure relaxed from parallel spins. With the full k-points, and relaxed only where that promised a gain, the best other state lies 2.1 meV per Zr higher."]}}